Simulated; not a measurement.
{"formula": "NaHS3", "space_group": "P2_1", "property": "effective masses", "method": {"name": "r²SCAN without spin–orbit coupling or phonons, as the bare bands' conductivity masses, averaged over each edge's carriers at 300 K", "program": "The DFT code and BoltzTraP2 26.3.1", "known_error": "In our tests against HSE06 with spin–orbit coupling, r²SCAN's mean masses were 8% off for the electrons of 12 semiconductors and 13% off for the holes of nine, which were mostly too light."}, "notes": ["A carrier's mass is the harmonic mean over directions.", "The distance to the next band is the least at one k-point, among the states within 0.1 eV of the edge.", "Coordinates of k are in the reciprocal axes of the conventional cell.", "The remaining notes are on the crystal's structure and ground state.", "The gap in r²SCAN is typically 20 to 30% too narrow, by our tests."], "values": {"electron_mass_mₑ": 0.83, "electron_masses_by_direction_mₑ": {"along [101]": 0.33, "along b": 3.0, "along [10−1]": 4.0}, "electron_density_of_states_mass_mₑ": 1.9, "effective_density_of_conduction_states_at_300_K_per_cm3": 6.7e+19, "conduction_bottom_at": "near k = (0.45, 0, 0.04)", "distance_to_the_next_conduction_band_eV": 0.02, "hole_mass_mₑ": 2.6, "hole_masses_by_direction_mₑ": {"at 7° from a": 1.4, "along b": 2.8, "at 7° from the normal to the ab plane": 14}, "hole_density_of_states_mass_mₑ": 4.4, "effective_density_of_valence_states_at_300_K_per_cm3": 2.3e+20, "valence_top_at": "near k = (0, 0, 0.27)", "distance_to_the_next_valence_band_eV": 0.05}, "structure": {"cell": {"a": 4.736, "b": 9.595, "c": 4.62, "beta": 110.02}, "sites": [["Na", "2a", 0.2051, 0, 0.1305], ["H", "2a", 0.1452, 0.301, 0.4323], ["S", "2a", 0.0477, 0.7003, 0.5148], ["S", "2a", 0.398, 0.4384, 0.2655], ["S", "2a", 0.4305, 0.7615, 0.8706]], "relaxed_in": "r²SCAN", "starting_structure": "a calculated one from the Alexandria database"}, "ground_state": {"method": "r²SCAN", "program": "dft", "energy_above_hull_meV_per_atom": 39, "magnetic_order": "none"}, "run_times": {"this_property": ["r²SCAN single point with band energies, 2 runs (10 atoms, 48 k-points): 7 s (bands at 2 k-points) and 21 s (bands at 100 k-points) on 4 vCPUs (Intel Xeon).", "r²SCAN single point with band energies, 4 runs (10 atoms, 48 k-points): from 8 s (bands at 262 k-points) to 13 s (bands at 320 k-points) on 16 vCPUs (Intel Xeon), summing to 44 s.", "BoltzTraP2, band interpolation and Boltzmann transport (10 atoms, 4 bands, 607 irreducible k-points): 7 s on 4 vCPUs (Intel Xeon).", "Together these used 14 vCPU-minutes."]}}